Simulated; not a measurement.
{"formula": "Sr2HfO4", "space_group": "I4_1/acd", "property": "band gap", "method": {"name": "HSE06, without phonons or spin–orbit coupling, but for the values that name the coupling", "program": "dft"}, "notes": ["The change that spin–orbit coupling makes to the gap is from HSE06 made self-consistent with it.", "Coordinates of k are in the reciprocal axes of the conventional cell."], "caution": "The crystal's structure or ground state is in some doubt; see the notes after the results.", "values": {"band_gap_eV": 5.54, "gap_type": "indirect", "valence_top_at": "zone-boundary point k = (0, 0, 1)", "conduction_bottom_at": "Γ", "least_direct_gap_eV": 5.59, "least_direct_gap_at": "Γ", "band_gap_with_spin_orbit_eV": 5.54, "gap_type_with_spin_orbit": "direct, or nearly so", "least_direct_gap_with_spin_orbit_eV": 5.54}, "structure": {"origin_choice": 2, "cell": {"a": 5.707, "c": 26.05}, "sites": [["Sr", "16d", 0, 0.25, 0.0498], ["Hf", "8a", 0, 0.25, 0.375], ["O", "16d", 0, 0.25, 0.2941], ["O", "16f", 0.2019, 0.4519, 0.125]], "relaxed_in": "r²SCAN", "starting_structure": "a calculated one from the Alexandria database"}, "ground_state": {"method": "r²SCAN", "program": "dft", "energy_above_hull_meV_per_atom": 18, "band_gap_eV": 4.68, "band_gap_with_spin_orbit_eV": 4.65, "magnetic_order": "none"}, "notes_on_the_results": {"notes": ["At their nearest, the two edges' k-points lie 0.24 Å⁻¹ apart.", "The remaining notes are on the crystal's structure and ground state.", "Another structure of this formula, one from the Materials Project in space group P4_2/ncm, lies 6 meV per atom below the crystal."], "on_the_method": {"known_error": "In our tests on crystals other than halides to which it gave 4 to 6 eV, HSE06 missed 14 measured band gaps by 0.4 eV on average, nearly always too narrow, and 28 edges of absorption by as much, either way."}}, "run_times": {"this_property": ["HSE06 single point with band energies, 2 runs (28 atoms): 24 s (9 k-points, bands at 1 k-point) and 52 s (25 k-points, bands at 5 k-points) on 16 vCPUs (AMD EPYC).", "HSE06+SOC single point with band energies (28 atoms, 9 k-points, bands at 1 k-point): 87 s on 32 vCPUs (AMD EPYC).", "Together these used 67 vCPU-minutes."]}}